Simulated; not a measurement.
{"material": "amorphous SiO₂/largely crystalline HfO₂ with an oxide layer of 75% Zr and 25% Ta", "family": "dipole layers between amorphous silica and largely crystalline hafnia", "design": {"dopant": "Zr", "codopant": "Ta", "share": 25}, "added_cations_1e14_per_cm2": {"Ta": 1.81, "Zr": 5.44}, "method": "Learned potentials made this structure. NEP89 quenched the two films, and PET-MAD relaxed them, and then, with every mass set to 25 u, melted the middle of the stack at 5000 K, held it at 3200 K for 4.5 ps, cooled it to 1400 K in 9 ps and then to 100 K, and relaxed it. r²SCAN at 500 eV (PAW, Γ point, dipole correction) then relaxed it for up to 12 steps, towards 0.12 eV/Å. Atoms tagged 0 stayed where the potentials put them, and those tagged 2 moved as one body. The undoped stacks' and crystalline oxides' values were calculated beforehand in the DFT code, with the same PAW files. A threshold shift is the vacuum step of a blank, which is the same stack with a layer of HfO₂, less this stack's.", "check_against_measurements": "This method missed its check: for six elements, differences between mean shifts were 0.32 V off, where 0.25 was allowed and predicting no change gives 0.44. That supports a large change's direction, and not its size. The other quantities are unchecked. No measured shift was compared for Zr.", "limits": "There is no silicon channel, gate metal or fixed charge, and the layer was put at the interface by hand. The potentials have no explicit long-range electrostatics. PET-MAD's energies favour large dipoles more than r²SCAN's do, so it probably exaggerates differences between layers. The slab's free faces can set its gap. The melt's height is fixed by an assumed volume for each oxide, which the added thickness mostly repeats.", "note": "This is one small glass. Its step scatters from glass to glass by 0.6 to 1.2 V, depending on the layer, so only the mean of many is a prediction. A state's shares are as the DFT code divides it among the atoms, and another division would give other shares.", "zero_of_the_shifts": "The blank only adds HfO₂ to HfO₂, which should shift nothing, yet its vacuum step lies 0.26 ± 0.05 V from that of the stack with no layer, for an unknown cause. So the zero of these shifts is unsure by about that much, and those from the blank were mostly more negative than the measured ones. This layer's mean shift is negative from the blank and positive from the stack with no layer, so the calculation doesn't show which way it moves a threshold.", "threshold_shift_of_all_cells_V": {"mean": -0.126, "standard_error": 0.059, "cells": 127, "mean_from_the_stack_with_no_layer": 0.139}, "r2SCAN": {"vacuum_step_hafnia_less_silica_eV": -1.912, "slab_gap_eV": 3.674, "highest_filled_state_shares": {"O": 0.94, "Si": 0.01, "Hf": 0.02, "Ta": 0.0, "Zr": 0.03}, "lowest_empty_state_shares": {"O": 0.37, "Si": 0.0, "Hf": 0.1, "Ta": 0.42, "Zr": 0.11}, "threshold_shift_V": 0.368, "largest_force_left_eV_per_angstrom": 0.057, "dopants": {"Ta": {"effective_coordination_number": 5.49, "oxygen_bond_angstrom": 1.973, "share_of_its_oxygens_on_Si": 0.17, "share_of_its_oxygens_on_Hf": 0.67}, "Zr": {"effective_coordination_number": 5.07, "oxygen_bond_angstrom": 2.07, "share_of_its_oxygens_on_Si": 0.42, "share_of_its_oxygens_on_Hf": 0.42}}, "Si_O_Si_bridges": 42, "oxygens_on_one_Si": 12, "O_O_bonds": 0}, "structure_from_the_learned_potentials": {"cell_angstrom": [10.5, 10.5, 29.0], "elements": "O Si Si Si O O O Si O O O O O O O Si O O Si Si O O Si O O Si O O Si O Si O Si O Si O O O Si O O O O O Si Si O O O Si O O O O Si O O Si O O O O O Si O Si O Si Si Si O O O O O Hf O Hf O O Hf Hf Hf Hf Hf O O O Hf O O O O Hf O Hf O O O O O O O O O O O O O Hf O Hf Hf O Hf Hf O O O O Hf Hf O O O Hf O O Hf O Hf Hf Hf O O O Hf O O O O Hf O O O O O O O O Ta O O O Zr Zr O O Zr Zr O O Zr Zr O O Ta O O", "tags": "1110101001101010110001001000111010000111111011110110101010000101001110101111211111112121212222212212122212221221222111112111222111222211221221211111111111111111111111111", "positions_angstrom": [[8.541, 2.66, 20.25], [5.945, 9.787, 9.914], [3.09, 10.366, 13.46], [6.634, 8.382, 7.283], [7.068, 10.463, 14.662], [3.826, 2.789, 8.598], [6.881, 0.631, 10.018], [9.465, 2.589, 8.051], [0.504, 2.255, 7.587], [8.702, 0.441, 11.774], [0.166, 7.927, 10.767], [0.215, 10.23, 7.544], [6.179, 8.766, 11.158], [9.564, 5.928, 5.863], [4.337, 9.918, 9.665], [0.152, 10.073, 5.909], [10.478, 3.555, 11.627], [5.215, 3.835, 10.681], [8.408, 1.641, 5.614], [4.251, 2.934, 7.058], [5.741, 6.997, 7.285], [2.86, 9.913, 11.903], [5.97, 5.375, 7.206], [7.142, 5.053, 6.142], [7.944, 4.048, 10.642], [5.689, 0.572, 5.876], [8.088, 7.968, 6.74], [10.138, 7.206, 8.174], [1.478, 4.206, 11.852], [9.418, 5.872, 11.893], [6.506, 4.73, 10.278], [8.391, 1.663, 7.249], [3.92, 2.987, 10.222], [6.766, 9.087, 8.725], [2.854, 0.858, 5.922], [1.548, 0.157, 5.25], [4.211, 0.313, 5.206], [1.71, 0.58, 9.732], [9.601, 8.094, 9.54], [0.64, 7.126, 13.423], [6.402, 6.111, 11.154], [7.95, 3.754, 15.9], [2.555, 3.585, 10.845], [4.683, 4.481, 6.759], [8.532, 0.546, 10.173], [5.509, 0.135, 15.094], [8.017, 7.974, 12.655], [9.278, 1.874, 9.526], [3.076, 2.492, 5.997], [9.037, 4.3, 11.82], [8.236, 7.36, 10.007], [6.43, 4.784, 8.642], [9.228, 9.694, 9.522], [9.149, 4.119, 7.654], [7.236, 7.514, 11.293], [2.651, 0.53, 7.532], [4.663, 0.267, 13.732], [9.586, 7.378, 6.64], [9.504, 0.503, 5.215], [8.792, 3.213, 5.215], [6.974, 1.133, 5.025], [3.968, 1.537, 10.907], [6.045, 9.573, 6.37], [3.143, 0.203, 10.504], [5.433, 1.809, 6.912], [8.686, 4.574, 6.16], [1.465, 5.759, 11.394], [8.089, 4.747, 14.597], [0.293, 6.759, 11.888], [1.196, 0.878, 8.166], [6.688, 5.544, 14.612], [10.424, 8.464, 5.743], [8.245, 5.156, 19.693], [5.163, 1.137, 16.315], [1.397, 2.653, 20.236], [10.311, 0.308, 15.829], [10.228, 1.253, 22.16], [3.205, 4.032, 19.854], [4.942, 7.934, 20.318], [1.423, 5.17, 20.073], [4.832, 1.397, 18.286], [10.202, 4.047, 19.847], [10.296, 9.342, 19.889], [6.799, 9.237, 19.87], [6.728, 5.032, 23.548], [3.195, 5.463, 18.341], [4.98, 8.984, 23.913], [4.98, 5.153, 20.225], [4.98, 7.616, 22.442], [8.197, 6.818, 16.814], [3.224, 3.782, 21.962], [6.728, 6.5, 22.154], [10.232, 3.781, 21.965], [10.228, 5.03, 23.551], [3.226, 1.252, 22.157], [8.501, 1.295, 18.569], [4.975, 3.735, 23.913], [1.481, 8.981, 23.914], [1.174, 4.19, 16.172], [10.227, 6.5, 22.158], [8.52, 10.42, 20.12], [1.48, 3.734, 23.925], [1.477, 0.923, 23.975], [8.478, 0.927, 23.974], [3.179, 0.127, 18.26], [8.474, 6.179, 23.972], [6.735, 3.779, 21.965], [4.979, 0.925, 23.967], [5.896, 4.793, 17.903], [4.979, 2.366, 22.441], [6.736, 9.029, 21.959], [1.568, 1.341, 18.572], [1.477, 7.615, 22.439], [1.477, 6.177, 23.972], [8.479, 7.618, 22.44], [1.503, 6.64, 18.564], [8.973, 9.218, 15.892], [10.23, 7.937, 18.43], [10.449, 2.343, 14.848], [1.529, 10.434, 20.123], [10.228, 10.278, 23.545], [3.29, 9.309, 19.826], [3.396, 6.21, 14.958], [4.907, 2.615, 20.251], [3.23, 6.501, 22.158], [6.73, 10.281, 23.544], [10.23, 9.03, 21.958], [10.336, 0.142, 18.219], [6.568, 3.859, 19.743], [8.566, 7.86, 20.296], [1.477, 2.368, 22.449], [8.48, 2.37, 22.446], [3.227, 10.277, 23.544], [8.483, 3.735, 23.923], [1.516, 7.132, 16.484], [6.787, 7.657, 18.572], [3.227, 5.03, 23.549], [6.732, 1.252, 22.154], [10.203, 2.826, 18.193], [4.98, 6.177, 23.975], [8.482, 8.984, 23.915], [4.928, 6.544, 18.722], [3.227, 9.029, 21.957], [1.559, 7.895, 20.234], [1.793, 4.185, 13.481], [7.243, 10.11, 17.963], [10.286, 10.247, 13.963], [3.22, 2.674, 18.319], [6.722, 2.273, 18.442], [5.28, 9.137, 15.772], [9.836, 3.386, 16.223], [2.314, 1.25, 13.726], [10.228, 5.463, 18.25], [2.755, 9.217, 14.571], [3.444, 7.942, 15.981], [5.21, 5.033, 15.888], [4.019, 3.539, 15.426], [5.147, 10.416, 19.738], [1.27, 5.895, 14.875], [2.249, 2.704, 15.033], [5.123, 6.902, 16.691], [8.91, 1.533, 16.562], [7.234, 8.655, 16.533], [8.516, 9.801, 13.363], [9.659, 5.166, 15.012], [3.297, 7.983, 18.242], [8.717, 6.71, 18.578], [8.253, 3.95, 13.195], [1.538, 1.276, 16.493]]}, "structure_after_r2SCAN": {"cell_angstrom": [10.5, 10.5, 29.0], "elements": "O Si Si Si O O O Si O O O O O O O Si O O Si Si O O Si O O Si O O Si O Si O Si O Si O O O Si O O O O O Si Si O O O Si O O O O Si O O Si O O O O O Si O Si O Si Si Si O O O O O Hf O Hf O O Hf Hf Hf Hf Hf O O O Hf O O O O Hf O Hf O O O O O O O O O O O O O Hf O Hf Hf O Hf Hf O O O O Hf Hf O O O Hf O O Hf O Hf Hf Hf O O O Hf O O O O Hf O O O O O O O O Ta O O O Zr Zr O O Zr Zr O O Zr Zr O O Ta O O", "tags": "1110101001101010110001001000111010000111111011110110101010000101001110101111211111112121212222212212122212221221222111112111222111222211221221211111111111111111111111111", "positions_angstrom": [[8.698, 2.702, 19.998], [5.934, 9.797, 9.893], [3.136, 10.376, 13.327], [6.634, 8.382, 7.283], [7.121, 10.367, 14.544], [3.826, 2.789, 8.598], [6.86, 0.645, 9.998], [9.465, 2.589, 8.051], [0.504, 2.255, 7.587], [8.686, 0.455, 11.74], [0.144, 7.975, 10.715], [0.215, 10.23, 7.544], [6.148, 8.756, 11.128], [9.564, 5.928, 5.863], [4.337, 9.932, 9.599], [0.152, 10.073, 5.909], [10.522, 3.56, 11.505], [5.255, 3.8, 10.692], [8.408, 1.641, 5.614], [4.251, 2.934, 7.058], [5.741, 6.997, 7.285], [2.87, 9.86, 11.808], [5.97, 5.375, 7.206], [7.142, 5.053, 6.142], [7.971, 4.056, 10.572], [5.689, 0.572, 5.876], [8.088, 7.968, 6.74], [10.138, 7.206, 8.174], [1.501, 4.24, 11.709], [9.45, 5.864, 11.83], [6.518, 4.723, 10.264], [8.391, 1.663, 7.249], [3.959, 2.972, 10.204], [6.766, 9.087, 8.725], [2.854, 0.858, 5.922], [1.548, 0.157, 5.25], [4.211, 0.313, 5.206], [1.697, 0.594, 9.724], [9.571, 8.116, 9.497], [0.719, 7.162, 13.282], [6.406, 6.1, 11.145], [8.102, 3.79, 15.771], [2.59, 3.599, 10.753], [4.683, 4.481, 6.759], [8.508, 0.56, 10.142], [5.567, 0.162, 14.926], [8.04, 7.963, 12.593], [9.269, 1.887, 9.524], [3.076, 2.492, 5.997], [9.082, 4.289, 11.724], [8.216, 7.362, 9.965], [6.43, 4.784, 8.642], [9.194, 9.711, 9.486], [9.149, 4.119, 7.654], [7.22, 7.517, 11.25], [2.651, 0.53, 7.532], [4.73, 0.224, 13.56], [9.586, 7.378, 6.64], [9.504, 0.503, 5.215], [8.792, 3.213, 5.215], [6.974, 1.133, 5.025], [3.969, 1.522, 10.891], [6.045, 9.573, 6.37], [3.145, 0.2, 10.441], [5.433, 1.809, 6.912], [8.686, 4.574, 6.16], [1.459, 5.78, 11.211], [8.214, 4.77, 14.461], [0.311, 6.769, 11.772], [1.196, 0.878, 8.166], [6.835, 5.598, 14.444], [10.424, 8.464, 5.743], [8.373, 5.192, 19.415], [5.279, 1.25, 16.076], [1.544, 2.699, 19.989], [10.52, 0.324, 15.573], [10.378, 1.303, 21.9], [3.353, 4.084, 19.598], [5.088, 7.981, 20.071], [1.567, 5.206, 19.829], [4.971, 1.456, 18.057], [10.339, 4.085, 19.596], [10.454, 9.379, 19.632], [6.955, 9.273, 19.613], [6.878, 5.082, 23.288], [3.342, 5.513, 18.095], [5.13, 9.034, 23.653], [5.134, 5.199, 19.981], [5.13, 7.666, 22.182], [8.346, 6.9, 16.55], [3.374, 3.831, 21.702], [6.878, 6.55, 21.894], [10.382, 3.831, 21.705], [10.378, 5.08, 23.291], [3.376, 1.302, 21.897], [8.652, 1.319, 18.313], [5.125, 3.784, 23.653], [1.631, 9.03, 23.654], [1.316, 4.223, 15.985], [10.377, 6.55, 21.898], [8.675, 10.458, 19.87], [1.63, 3.784, 23.665], [1.627, 0.973, 23.715], [8.628, 0.977, 23.714], [3.331, 0.176, 18.018], [8.624, 6.228, 23.712], [6.885, 3.829, 21.705], [5.129, 0.975, 23.707], [6.015, 4.817, 17.654], [5.129, 2.416, 22.181], [6.886, 9.079, 21.699], [1.716, 1.383, 18.34], [1.627, 7.665, 22.18], [1.627, 6.227, 23.712], [8.629, 7.667, 22.18], [1.635, 6.668, 18.338], [9.098, 9.282, 15.584], [10.368, 7.977, 18.176], [10.598, 2.377, 14.602], [1.682, 10.477, 19.886], [10.378, 10.327, 23.285], [3.447, 9.36, 19.578], [3.507, 6.246, 14.786], [5.047, 2.66, 19.988], [3.38, 6.551, 21.898], [6.88, 10.33, 23.284], [10.38, 9.08, 21.698], [10.503, 0.166, 17.977], [6.717, 3.9, 19.474], [8.71, 7.894, 20.035], [1.627, 2.418, 22.189], [8.63, 2.42, 22.187], [3.377, 10.327, 23.284], [8.633, 3.785, 23.664], [1.632, 7.174, 16.291], [6.926, 7.688, 18.329], [3.377, 5.079, 23.289], [6.882, 1.301, 21.894], [10.346, 2.847, 17.962], [5.13, 6.227, 23.715], [8.632, 9.034, 23.655], [5.079, 6.588, 18.485], [3.377, 9.079, 21.697], [1.697, 7.94, 19.989], [1.87, 4.259, 13.319], [7.409, 10.134, 17.71], [10.482, 10.275, 13.723], [3.358, 2.728, 18.071], [6.878, 2.291, 18.209], [5.304, 9.229, 15.702], [9.994, 3.387, 16.001], [2.418, 1.295, 13.54], [10.367, 5.497, 18.011], [2.77, 9.286, 14.486], [3.556, 7.982, 15.812], [5.3, 5.096, 15.642], [4.16, 3.578, 15.156], [5.307, 10.452, 19.477], [1.374, 5.934, 14.7], [2.392, 2.766, 14.817], [5.275, 6.962, 16.46], [9.083, 1.529, 16.311], [7.339, 8.715, 16.26], [8.661, 9.757, 13.281], [9.794, 5.182, 14.821], [3.436, 8.023, 18.017], [8.854, 6.758, 18.316], [8.336, 3.89, 13.105], [1.694, 1.35, 16.273]]}, "run_times": ["melt and quench of 2 cells with the learned potential PET-MAD, 64 runs (169 atoms): 3,575 to 5,745 s each on 4 vCPUs (AMD EPYC).", "r²SCAN relaxation, 128 runs (169 atoms): 101 to 1,097 s each on 16 vCPUs (AMD EPYC, Intel Xeon).", "HSE06 single point, 4 runs (169 atoms): 649 to 826 s each on 16 vCPUs (AMD EPYC, Intel Xeon)."]}